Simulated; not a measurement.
{"formula": "YRh4In", "space_group": "F-43m", "property": "Bader charges", "method": {"name": "r²SCAN, with Bader's analysis of the density", "program": "our DFT code", "known_error": "In our tests on over 100 crystals, our DFT code's and VASP's mean charges of an element differed by 0.01 e in the median, and by about 0.3 e at most, in perchlorates, where our DFT code's match a calculation with all the electrons."}, "notes": ["A Bader charge is not an oxidation state: in a salt it's usually smaller, and in an alloy it also counts how the atoms share the space.", "Our own script averages the atoms' charges, and gives any maximum of the density on a bond between two like atoms of a non-metal or metalloid to those atoms.", "Electrons between the atoms, as in an electride, count as an atom's unless the density has a maximum there."], "values": {"mean_charges_e": {"Y": 1.71, "Rh": -0.56, "In": 0.51}, "mean_basin_volumes_Å3": {"Y": 14.0, "Rh": 17.5, "In": 17.9}}, "structure": {"cell": {"a": 7.41}, "sites": [["Y", "4a", 0, 0, 0], ["Rh", "16e", 0.6242, 0.6242, 0.6242], ["In", "4c", 0.25, 0.25, 0.25]], "relaxed_in": "r²SCAN", "starting_structure": "a calculated one from the Alexandria database"}, "ground_state": {"method": "r²SCAN", "program": "our DFT code", "energy_above_hull_meV_per_atom": 51, "magnetic_order": "none"}, "run_times": {"this_property": ["Our DFT code, r²SCAN single point with Bader charges (6 atoms, 1,024 k-points): 10 s on 4 vCPUs (AMD EPYC)."]}}